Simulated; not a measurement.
{"formula": "Mg5SeS4", "space_group": "I4/mmm", "property": "band gap under pressure", "method": {"name": "r²SCAN, from cells of slightly less and more volume with the shape and atoms relaxed, at 0 K", "program": "dft", "known_error": "In our tests of r²SCAN on nine mostly stiff crystals without moments, the gap's dE/d ln V was on average 1.0 eV from the measured one and its dE/dP 7 meV per GPa, though a soft crystal's error per GPa can be many times that."}, "notes": ["The remaining notes are on the crystal's structure and ground state.", "The gap in r²SCAN is typically 20 to 30% too narrow, by our tests."], "values": {"gap_slope_with_pressure_meV_per_GPa": 26.6, "gap_slope_with_log_volume_eV": -2.03, "least_direct_gap_slope_with_log_volume_eV": -2.06, "hydrostatic_bulk_modulus_GPa": 76.3}, "structure": {"cell": {"a": 3.722, "c": 26.274}, "sites": [["Mg", "2a", 0, 0, 0], ["Mg", "4e", 0, 0, 0.2003], ["Mg", "4e", 0, 0, 0.3964], ["Se", "2b", 0, 0, 0.5], ["S", "4e", 0, 0, 0.1018], ["S", "4e", 0, 0, 0.2989]], "relaxed_in": "r²SCAN", "starting_structure": "a calculated one from the Alexandria database"}, "ground_state": {"method": "r²SCAN", "program": "dft", "energy_above_hull_meV_per_atom": 13, "band_gap_eV": 3.22, "magnetic_order": "none"}, "notes_on_the_results": {"notes": ["With 2% less and more volume (steps of 0.02 in ln V), and the shape and atoms relaxed, the pressure changes by +1.59 and −1.46 GPa, which is a bulk modulus of 76.3 GPa. Each 1% of volume changes a by 0.33% and c by 0.33%.", "The r²SCAN gap changes by +40 meV when squeezed and by −41 meV when stretched, so dE/d ln V is −2.03 eV and dE/dP is 26.6 meV per GPa.", "The least direct gap changes by +41 meV when squeezed and by −41 meV when stretched, so its dE/d ln V is −2.06 eV and its dE/dP is 27.0 meV per GPa."]}, "run_times": {"this_property": ["r²SCAN relaxation in a fixed cell, 5 runs (10 atoms, 200 k-points): from 8 s (1 step) to 17 s (3 steps) on 4 vCPUs (AMD EPYC), summing to 60 s.", "r²SCAN single point with band energies, 3 runs (10 atoms, 49 k-points, bands at 30 k-points): 7 to 9 s each on 4 vCPUs (AMD EPYC), summing to 24 s.", "Together these used 5.6 vCPU-minutes."]}}